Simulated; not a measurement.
{"formula": "Rb2AgCuCl4", "space_group": "Fddd", "property": "Bader charges", "method": {"name": "r²SCAN+rVV10, with Bader's analysis of the density", "program": "our DFT code", "known_error": "In our tests on over 100 crystals, our DFT code's and VASP's mean charges of an element differed by 0.01 e in the median, and by about 0.3 e at most, in perchlorates, where our DFT code's match a calculation with all the electrons."}, "notes": ["A Bader charge is not an oxidation state: in a salt it's usually smaller, and in an alloy it also counts how the atoms share the space.", "Our own script averages the atoms' charges, and gives any maximum of the density on a bond between two like atoms of a non-metal or metalloid to those atoms.", "The remaining notes are on the crystal's structure and ground state.", "r²SCAN binds monovalent Cu in halides too weakly against divalent Cu and the metal, by 0.3 to 0.5 eV for each Cu atom in our tests against measurement. So it makes the real CuCl, CuBr and CuI unstable, and halides with less Cu too stable.", "r²SCAN+rVV10 puts Cu's and Ag's filled d levels too high, so such a compound's gap is typically 1 to 2 eV too narrow, and can close."], "structure": {"origin_choice": 2, "cell": {"a": 5.373, "b": 13.796, "c": 23.952}, "sites": [["Rb", "16g", 0.125, 0.125, 0.3006], ["Ag", "8a", 0.125, 0.125, 0.125], ["Cu", "8b", 0.125, 0.125, 0.625], ["Cl", "32h", 0.1001, 0.2628, 0.8178]], "relaxed_in": "r²SCAN+rVV10", "starting_structure": "a calculated one from the Alexandria database"}, "values": {"mean_charges_e": {"Rb": 0.87, "Ag": 0.47, "Cu": 0.6, "Cl": -0.7}, "mean_basin_volumes_Å3": {"Rb": 29.2, "Ag": 21.2, "Cu": 14.0, "Cl": 31.7}}, "ground_state": {"method": "r²SCAN+rVV10", "program": "our DFT code", "energy_above_hull_meV_per_atom": 66, "magnetic_order": "none"}, "run_times": {"this_property": ["Our DFT code, r²SCAN+rVV10 single point with Bader charges (16 atoms, 160 k-points): 25 s on 16 vCPUs (Intel Xeon)."]}}